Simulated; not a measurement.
{"formula": "Hf2Ni2InBi", "space_group": "I-42d", "property": "elastic stiffness", "method": {"name": "r²SCAN, from the stresses under strains of about 1% with the atoms relaxed, at 0 K", "program": "dft", "known_error": "In our tests of r²SCAN on semiconductors and insulators without moments, the bulk modulus was typically 6% from the measured one (167 crystals), and the shear modulus 4%, mostly too high (57). The strained cells have tetrahedra with Blöchl's correction."}, "notes": ["The constants are the independent ones, in Voigt's notation, with x along a and y in the plane of a and b.", "The first three moduli are a polycrystal's, as Hill's means of Reuss's and Voigt's bounds, and they give the sound speeds and the Debye temperature. The hydrostatic bulk modulus is a single crystal's, in the limit of zero pressure. The minimum conductivity is Cahill's estimate of what vibrations alone would carry in the same solid fully disordered, at high temperature, and isn't the crystal's.", "An elastically stable crystal can still have unstable vibrations.", "The values leave out spin–orbit coupling.", "The remaining notes are on the crystal's structure and ground state.", "Without spin–orbit coupling, the gap in r²SCAN of a compound of Pb, Bi or Po can be far wider than the real one, as it is in PbTe and Bi₂Te₃."], "values": {"bulk_modulus_GPa": 127, "shear_modulus_GPa": 74.8, "young_modulus_GPa": 188, "poisson_ratio": 0.25, "elastically_stable": true, "elastic_constants_GPa": {"C11": 241, "C12": 71.3, "C13": 70.1, "C33": 235, "C44": 69.1, "C66": 69.2}, "density_g_per_cm3": 11.4, "hydrostatic_bulk_modulus_GPa": 127, "bulk_modulus_bounds_GPa": [127, 127], "shear_modulus_bounds_GPa": [74.5, 75.2], "universal_anisotropy_index": 0.05, "bulk_over_shear_modulus": 1.69, "young_moduli_along_x_y_z_GPa": [208, 208, 204], "linear_compressibilities_along_x_y_z_per_TPa": [2.6, 2.6, 2.7], "longitudinal_sound_speed_km_per_s": 4.45, "transverse_sound_speed_km_per_s": 2.56, "mean_sound_speed_km_per_s": 2.84, "debye_temperature_K": 315, "minimum_lattice_thermal_conductivity_W_per_m_K": 0.74}, "structure": {"cell": {"a": 6.136, "c": 12.3}, "sites": [["Hf", "8c", 0, 0, 0.2438], ["Ni", "8d", 0.2511, 0.25, 0.125], ["In", "4a", 0, 0, 0], ["Bi", "4b", 0, 0, 0.5]], "relaxed_in": "r²SCAN", "starting_structure": "a calculated one from the Open Quantum Materials Database"}, "ground_state": {"method": "r²SCAN", "program": "dft", "energy_above_hull_meV_per_atom": 0, "magnetic_order": "none"}, "run_times": {"this_property": ["r²SCAN relaxation in a fixed cell for the elastic constants, 4 runs (12 atoms, 11×11×11 k-mesh): from 57 s (3 steps) to 2.4 min (4 steps) on 16 vCPUs (AMD EPYC), summing to 6.9 min."]}}